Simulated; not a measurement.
{"formula": "TiMnB", "space_group": "P-62m", "property": "orbital make-up of the electronic states", "method": {"name": "r²SCAN, with Löwdin's projections of the states", "program": "our DFT code", "known_error": "In our tests on 61 crystals, our DFT code and VASP agreed within 0.05 eV on a centre and 1 point on a share nine times in ten, but another choice of orbitals often changes a share by 10 to 60% of itself, and typically moves a centre by 0.1 eV, or by 0.3 for an early metal's d and 0.7 for a metal's p."}, "notes": ["Our DFT code projects the states on free atoms' orbitals, made orthogonal by Löwdin's method, and our own script averages over energy, so counts and shares are approximate.", "A shell's centre is the mean energy of the middle 80% of its filled states, over all its element's atoms, and its marks are the means around their 10% and 90% points. Its count includes its share of the bonds, so a formally empty shell has one too.", "Energies are from the Fermi level, and states are counted down to −12 eV, or −17 for Ti 3d and B 2p. A shell may have gaps between its marks, so its centre is a mean and needn't be a level. Weight in a distant band can pull a mark far out, and the centre too.", "Densities of states are of both spins, and are converged to about 5%, except beside narrow peaks and in dips. Those at the Fermi level are averaged over about 0.1 eV, so beside a steep edge they take in its tail.", "The rest of the states lies in shells that aren't named, such as most elements' outer s, or in no orbital, as between the atoms. Most metals' empty p shells aren't projected on, so their neighbours' counts and shares take in part of that weight.", "The remaining notes are on the crystal's structure and ground state.", "r²SCAN can give a metal moments that are too large, or that the real one lacks, and can choose the wrong order."], "values": {"filled_shells": {"Ti 3d": {"electrons_per_atom": 2.9, "centre_eV": -2.12, "lower_mark_eV": -5.5, "upper_mark_eV": -0.6}, "Mn 3d": {"electrons_per_atom": 5.8, "centre_eV": -2.45, "lower_mark_eV": -4.6, "upper_mark_eV": -0.9}, "B 2p": {"electrons_per_atom": 2.8, "centre_eV": -3.09, "lower_mark_eV": -5.2, "upper_mark_eV": -1.1}}, "states_at_the_fermi_level_per_eV_per_atom": 0.37, "mean_states_per_eV_per_atom_in_ranges_from_the_fermi_level": {"−1.5 to 0 eV": 0.77, "−0.3 to 0 eV": 0.34, "0 to 0.3 eV": 0.35, "0 to 1.5 eV": 0.62}, "shares_at_the_fermi_level_percent": {"Ti 3d": 42, "Mn 3d": 40, "B 2p": 13, "the rest": 5}, "states_at_the_fermi_level_per_eV_per_atom_of_its_element": {"Ti 3d": 0.47, "Mn 3d": 0.45, "B 2p": 0.14}}, "structure": {"cell": {"a": 5.968, "c": 3.161}, "sites": [["Ti", "3f", 0.4108, 0, 0], ["Mn", "3g", 0.7551, 0, 0.5], ["B", "1a", 0, 0, 0], ["B", "2d", "1/3", "2/3", 0.5]], "relaxed_in": "r²SCAN", "starting_structure": "a calculated one from the Open Quantum Materials Database"}, "ground_state": {"method": "r²SCAN", "program": "our DFT code", "energy_above_hull_meV_per_atom": 45, "magnetic_order": "ferromagnetic"}, "notes_on_the_results": {"notes": ["Within 1.5 eV of the Fermi level the density of states, per eV and atom and averaged over about 0.1 eV, is highest (1.39) at −1.30 eV. It stays above half of that from −1.58 to −0.78 eV, which reaches beyond those 1.5 eV. Within 1.5 eV of the Fermi level it is lowest (0.23) at +1.35 eV."]}, "run_times": {"this_property": ["Our DFT code, r²SCAN single point with density of states (9 atoms, 539 k-points, 3,549-point k-mesh for the density of states, spin-polarised): 45 s on 16 vCPUs (AMD EPYC)."]}}